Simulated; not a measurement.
{"formula": "Y2Ni3AuGe4", "space_group": "P-4m2", "property": "optical response and colour of a metal", "method": {"name": "r²SCAN", "program": "dft", "known_error": "In our tests on 21 metals, its reflectance near 633 nm missed the measured one by 4 percentage points in the median, but by 19 to 28 in copper, TiN and AuAl₂, and in an earlier test by 38 in VN."}, "notes": ["The spectrum is that of independent particles, without local fields or spin–orbit coupling. The free electrons' damping isn't calculated, but taken as 0.1 eV. The transitions between bands are smeared by 0.1 eV, and their lifetimes, which would smooth peaks and dips, are left out.", "A reflectance is a flat surface's at normal incidence, and the colour is that of its mirror reflection in daylight. They and ε are means over polarisations. The film is free-standing and has that mean ε, and the sunlight is AM1.5G. The sphere is far smaller than the wavelength, and a value for a range is a mean over photon energy.", "The lowest plasmon is taken as the first energy at which ε₁ rises through zero with an ε₂ under 2, or under 5 if that zero is sharp. The strongest peak of energy loss can lie far higher. Over 8 eV ε₁ often grazes zero, so the plasmon can be many eV wide, and another zero could have counted. Its energy hasn't been tested against measurement."], "structure": {"cell": {"a": 4.116, "c": 9.805}, "sites": [["Y", "2g", 0, 0.5, 0.2576], ["Ni", "1a", 0, 0, 0], ["Ni", "2g", 0, 0.5, 0.6167], ["Au", "1b", 0.5, 0.5, 0], ["Ge", "1c", 0.5, 0.5, 0.5], ["Ge", "1d", 0, 0, 0.5], ["Ge", "2g", 0, 0.5, 0.8511]], "relaxed_in": "r²SCAN", "starting_structure": "a calculated one from the Alexandria database"}, "values": {"unscreened_plasma_energy_of_free_electrons_eV": 4.92, "least_unscreened_plasma_energy_over_polarisations_eV": 4.22, "polarisation_of_plasmon_and_onset": "across c", "lowest_plasmon_eV": 16.4, "interband_onset_eV": null, "reflectance_percent": {"450 nm": 45, "550 nm": 44, "633 nm": 50, "650 nm": 52}, "permittivity_at_633_nm": {"ε1": -1.8, "ε2": 13}, "interband_ε2": {"0.5 eV": 32, "0.75 eV": 29, "1 eV": 27, "1.25 eV": 24, "1.5 eV": 19, "2 eV": 13, "3 eV": 11, "5 eV": 9.7}, "plasmonic_quality_−ε1/ε2_at_633_nm": 0.14, "colour_CIELAB": {"L*": 73, "a*": 3, "b*": 1, "C*": 3}, "sunlight_absorbed_by_an_opaque_piece_percent": 43, "daylight_through_a_10_nm_film_percent": 33, "width_of_hyperbolic_range_eV": 0.0, "absorption_of_a_small_sphere_in_water_um2_per_um3": {"400 to 700 nm": 19, "700 to 1350 nm": 6.6}, "mean_interband_ε2_from_800_to_2500_nm": 26}, "ground_state": {"method": "r²SCAN", "program": "dft", "energy_above_hull_meV_per_atom": 19, "magnetic_order": "none"}, "notes_on_the_results": {"notes": ["The free electrons' plasma energy is 4.92 eV (5.2 across c and 4.2 along c). The plasmon is given for light polarised across c, where the crystal conducts best. That polarisation's ε₁ first rises through zero at 1.99 eV, but with an ε₂ of 14 that is too damped to count as a plasmon. The lowest zero that is sharp, or has little loss, is the plasmon at 16.40 eV.", "For light polarised across c, the ε₂ of the transitions between bands is already over 1 at 0.3 eV, the lowest energy that is looked at, so no onset is given. A clear window, in which it stays under 1 just above the plasmon, is looked for only where the plasmon lies under 5 eV.", "At 633 nm, depending on the polarisation, it reflects 48% across c and 55% along c, a contrast of 6 points by the unrounded values.", "The absorption of a small sphere of it in water has no strong, clear peak between 0.5 and 5 eV, but rises to 50 μm² per μm³ by 5 eV. The sphere's plasmon needs ε₁ near −3.5 and a small ε₂.", "From 4.08 eV to 4.94 eV, ε₁ is negative for one polarisation and positive for another, and that is the widest of several such stretches. But to count as hyperbolic it has to be larger in size than ε₂ in both, and no such range is 0.05 eV wide. Within that stretch it comes nearest at 4.63 eV, where ε is 1.7 + 12i across c and −1.2 + 8.6i along c."]}, "run_times": {"this_property": ["r²SCAN single point with independent-particle optics (10 atoms, 384 k-points, 192-point k-mesh for the optics, 153 bands, k·p interpolation between the k-points): 1.7 min on 4 vCPUs (AMD EPYC)."]}}